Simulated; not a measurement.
{"formula": "MgZnCoF6", "space_group": "P-31c", "property": "band gap", "method": {"name": "HSE06, without phonons or spin–orbit coupling", "program": "dft", "known_error": "In our tests on 44 magnetic insulators of 3d metals, HSE06 missed the measured gap, mostly an edge of absorption, by 0.7 eV on average, and was usually too wide."}, "notes": ["Excitations within a partly filled d shell can absorb light far below this gap.", "The remaining notes are on the crystal's structure and ground state.", "r²SCAN+U can choose the wrong magnetic order, or give one to a crystal that really has none."], "caution": "The crystal's structure or ground state is in some doubt; see the notes after the results.", "values": {"band_gap_eV": 5.26, "gap_type": "direct", "valence_top_at": "Γ", "conduction_bottom_at": "Γ", "least_direct_gap_eV": 5.26, "sizes_of_the_largest_moments_within_atomic_spheres_μB": {"Co": 2.66}}, "structure": {"cell": {"a": 5.124, "c": 8.819}, "sites": [["Mg", "2b", 0, 0, 0], ["Zn", "2c", "1/3", "2/3", 0.25], ["Co", "2d", "2/3", "1/3", 0.25], ["F", "12i", -0.0023, 0.3256, 0.6274]], "relaxed_in": "r²SCAN+U (U = 2.3 eV on Co)", "starting_structure": "a calculated one from the Alexandria database"}, "ground_state": {"method": "r²SCAN+U", "program": "dft", "energy_above_hull_meV_per_atom": 34, "band_gap_eV": 4.11, "magnetic_order": "ferromagnetic", "kind_of_order_is_decided_in_this_method": false}, "notes_on_the_results": {"notes": ["Both edges belong to the minority spin.", "The remaining notes are on the crystal's structure and ground state.", "The magnetic order is undecided, since the lowest states are too close to rank with confidence."]}, "run_times": {"this_property": ["HSE06 single point with band energies (18 atoms, 48 k-points, bands at 2 k-points, spin-polarised): 43 s on 16 vCPUs (AMD EPYC)."]}}